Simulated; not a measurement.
{"formula": "Fr2AuCl5", "space_group": "I4mm", "property": "electric field gradients and quadrupole couplings", "method": {"name": "r²SCAN+rVV10", "program": "dft", "known_error": "These runs use's own PAW data, which differ from the ground state's."}, "notes": ["The gradients are for atoms at rest. Vzz is the tensor's principal value of largest size. A coupling is the size of eQVzz/h, for the isotope's tabulated quadrupole moment Q (Stone, IAEA, INDC(NDS)-0833, 2021). A site's number counts its element's sites in the structure's order.", "Spin–orbit coupling is left out, which can move the gradients at and beside Au. In our tests it moved some heavy elements' by next to nothing, and Bi's in Bi₂Se₃ by over half.", "We haven't compared a gradient at Fr with measurement, so the known error doesn't cover it.", "The remaining notes are on the crystal's structure and ground state.", "Nearly all the compounds of Fr from which the hull is built are copies of like elements' compounds, so a missing competing phase is likelier than usual."], "caution": "The crystal's structure or ground state is in some doubt; see the notes after the results.", "values": {"sites": {"Fr": {"Vzz_1e21_V_per_m2": 23.8, "asymmetry": 0.43}, "Au": {"Vzz_1e21_V_per_m2": -10.3, "asymmetry": 0.0, "Vzz_axis": "along c", "isotope": "197Au", "quadrupole_coupling_size_MHz": 136, "highest_NQR_line_MHz": 68.1}, "Cl1": {"Vzz_1e21_V_per_m2": 3.82, "asymmetry": 0.0, "isotope": "35Cl", "quadrupole_coupling_size_MHz": 7.55, "highest_NQR_line_MHz": 3.77}, "Cl2": {"Vzz_1e21_V_per_m2": 27.2, "asymmetry": 0.11, "isotope": "35Cl", "quadrupole_coupling_size_MHz": 53.6, "highest_NQR_line_MHz": 26.9}}}, "structure": {"cell": {"a": 7.148, "c": 10.593}, "sites": [["Fr", "4b", 0, 0.5, 0], ["Au", "2a", 0, 0, 0.2412], ["Cl", "2a", 0, 0, 0.9621], ["Cl", "8c", 0.2292, 0.2292, 0.2537]], "relaxed_in": "r²SCAN+rVV10", "starting_structure": "a guess, made by putting other elements into another crystal's structure, with its cell estimated from like compounds, by learned potentials and a fit to DFT's volumes"}, "ground_state": {"method": "r²SCAN+rVV10", "program": "dft", "energy_above_hull_meV_per_atom": 23, "magnetic_order": "none"}, "notes_on_the_results": {"notes": ["By Löwdin's projections in the DFT code, Au's d orbitals hold 9.26 electrons, and dxy + dx²−y² − (dxz + dyz)/2 − dz² is −0.59, with z along the axis of Vzz. These counts move charge from anions to cations, so they compare only between sites with like neighbours, and to about 0.03 electron. A positive imbalance makes Vzz more positive, but uneven p orbitals, which aren't counted, often outweigh it.", "The gradient at Au is less sure than the known error says. Those of linear gold(I) were 11 to 38% too small, and those of square-planar gold(III) up to 1.9 mm/s off, most of all where the measured one is near zero.", "The remaining notes are on the crystal's structure and ground state.", "In our tests on compounds of Rh, Ir, Pd, Pt or Au with oxygen or a halogen, so narrow a gap in r²SCAN+rVV10 was typically 45 to 65% narrower than HSE06's, which may itself be too wide."]}, "run_times": {"this_property": ["r²SCAN+rVV10 single point with electric field gradients (8 atoms, 144 k-points): 8 s on 4 vCPUs (Intel Xeon).", "r²SCAN+rVV10 single point (8 atoms, 144 k-points): 55 s on 4 vCPUs (Intel Xeon).", "Together these used 4.2 vCPU-minutes."]}}